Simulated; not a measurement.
{"material": "amorphous SiO₂/largely crystalline HfO₂ with an oxide layer of 50% Sr and 50% Zr", "family": "dipole layers between amorphous silica and largely crystalline hafnia", "design": {"dopant": "Zr", "codopant": "Sr", "share": 50}, "added_cations_1e14_per_cm2": {"Sr": 3.63, "Zr": 3.63}, "method": "Learned potentials made this structure. NEP89 quenched the two films, and PET-MAD relaxed them, and then, with every mass set to 25 u, melted the middle of the stack at 5000 K, held it at 3200 K for 4.5 ps, cooled it to 1400 K in 9 ps and then to 100 K, and relaxed it. r²SCAN at 500 eV (PAW, Γ point, dipole correction) then relaxed it for up to 12 steps, towards 0.12 eV/Å. Atoms tagged 0 stayed where the potentials put them, and those tagged 2 moved as one body. The undoped stacks' and crystalline oxides' values were calculated beforehand in the DFT code, with the same PAW files. A threshold shift is the vacuum step of a blank, which is the same stack with a layer of HfO₂, less this stack's.", "check_against_measurements": "This method missed its check: for six elements, differences between mean shifts were 0.32 V off, where 0.25 was allowed and predicting no change gives 0.44. That supports a large change's direction, and not its size. The other quantities are unchecked. Measured with Sr alone, in other stacks: the most negative of five caps of unknown dose (Kirsch et al., Applied Physics Letters, 2008), whose shifts were 0.25 to 0.6 V in size (Sivasubramani et al., VLSI Symposium 2007). No measured shift was compared for Zr.", "limits": "There is no silicon channel, gate metal or fixed charge, and the layer was put at the interface by hand. The potentials have no explicit long-range electrostatics. PET-MAD's energies favour large dipoles more than r²SCAN's do, so it probably exaggerates differences between layers. The slab's free faces can set its gap. The melt's height is fixed by an assumed volume for each oxide, which the added thickness mostly repeats.", "note": "This is one small glass. Its step scatters from glass to glass by 0.6 to 1.2 V, depending on the layer, so only the mean of many is a prediction. A state's shares are as the DFT code divides it among the atoms, and another division would give other shares.", "zero_of_the_shifts": "The blank only adds HfO₂ to HfO₂, which should shift nothing, yet its vacuum step lies 0.26 ± 0.05 V from that of the stack with no layer, for an unknown cause. So the zero of these shifts is unsure by about that much, and those from the blank were mostly more negative than the measured ones.", "threshold_shift_of_all_cells_V": {"mean": -0.602, "standard_error": 0.078, "cells": 128, "mean_from_the_stack_with_no_layer": -0.338}, "r2SCAN": {"vacuum_step_hafnia_less_silica_eV": 0.273, "slab_gap_eV": 3.327, "highest_filled_state_shares": {"O": 0.95, "Si": 0.03, "Hf": 0.01, "Sr": 0.01, "Zr": 0.0}, "lowest_empty_state_shares": {"O": 0.63, "Si": 0.21, "Hf": 0.0, "Sr": 0.16, "Zr": 0.0}, "threshold_shift_V": -1.289, "largest_force_left_eV_per_angstrom": 0.07, "dopants": {"Sr": {"effective_coordination_number": 4.94, "oxygen_bond_angstrom": 2.521, "share_of_its_oxygens_on_Si": 0.7, "share_of_its_oxygens_on_Hf": 0.4}, "Zr": {"effective_coordination_number": 5.27, "oxygen_bond_angstrom": 2.104, "share_of_its_oxygens_on_Si": 0.26, "share_of_its_oxygens_on_Hf": 0.68}}, "Si_O_Si_bridges": 42, "oxygens_on_one_Si": 12, "O_O_bonds": 0}, "structure_from_the_learned_potentials": {"cell_angstrom": [10.5, 10.5, 29.0], "elements": "O Si O O O Si Si Si Si O O Si O O O O Si O O O O O O Si O Si O O O O O Si O O O O Si O O Si O O Si O Si Si O O O Si Si Si Si O Si Si O Si O O O Si Si O O O O O O O O O O Hf O O O Hf Hf Hf O O O Hf O O O O Hf Hf Hf Hf O Hf Hf O O O O O Hf Hf O O O Hf Hf Hf O O O O O O O Hf O O O O O O O Hf O O Hf Hf Hf O O Hf O O O O Hf O O O O O O Hf Sr Zr O O O Sr O O O O O O Zr O Sr Zr O Zr O Sr", "tags": "10011101111111000001100011010111011110101011100001010001110100000111000122221112212121111111212211222121222122221112111221121212211122112211221211111111111111111111", "positions_angstrom": [[4.667, 9.495, 11.852], [4.524, 10.298, 5.781], [1.972, 4.996, 6.327], [3.256, 10.486, 9.774], [3.907, 2.775, 14.534], [4.715, 1.465, 15.191], [3.104, 3.962, 6.897], [8.263, 5.232, 14.23], [5.903, 8.838, 11.046], [0.864, 8.577, 10.112], [8.659, 6.066, 12.861], [0.793, 8.874, 11.712], [3.697, 1.424, 11.997], [7.157, 2.592, 10.169], [4.598, 0.019, 7.419], [3.506, 0.895, 5.117], [0.924, 6.164, 6.792], [7.426, 4.479, 6.174], [9.435, 8.549, 8.491], [2.18, 5.127, 13.284], [7.27, 9.711, 11.369], [1.912, 10.171, 6.722], [0.801, 6.593, 8.361], [9.848, 1.529, 6.125], [1.047, 7.482, 12.472], [8.865, 5.471, 11.363], [3.828, 8.836, 5.556], [3.468, 0.314, 15.231], [4.62, 3.964, 6.23], [5.942, 1.048, 14.287], [4.473, 5.033, 10.619], [10.399, 7.504, 9.345], [3.237, 8.404, 8.075], [9.648, 4.002, 11.591], [1.964, 5.678, 10.645], [5.14, 5.083, 13.072], [3.474, 10.488, 11.45], [7.57, 10.186, 7.374], [8.783, 1.462, 12.187], [2.565, 8.672, 6.601], [9.869, 9.616, 11.996], [9.697, 3.078, 6.532], [9.234, 2.956, 12.814], [6.002, 7.264, 11.42], [4.895, 6.086, 11.823], [2.15, 1.126, 6.0], [9.974, 0.565, 7.438], [9.91, 5.659, 6.408], [6.497, 2.114, 6.761], [3.012, 4.563, 9.987], [7.138, 0.727, 6.19], [8.674, 0.042, 11.36], [8.919, 4.444, 6.88], [8.658, 4.427, 8.498], [4.135, 9.626, 8.704], [7.313, 3.982, 9.457], [5.46, 9.064, 9.469], [2.132, 6.278, 12.165], [6.092, 4.233, 8.376], [1.963, 10.005, 11.986], [2.488, 2.455, 6.896], [8.942, 10.105, 8.256], [6.124, 3.7, 6.833], [1.508, 7.546, 6.118], [8.492, 1.073, 5.346], [7.456, 5.143, 10.627], [9.056, 0.293, 9.759], [9.623, 6.586, 10.423], [3.309, 4.565, 8.362], [6.03, 0.002, 5.245], [0.724, 1.404, 5.268], [2.376, 3.139, 10.276], [3.616, 2.803, 22.065], [5.366, 3.92, 22.346], [0.12, 5.33, 21.864], [5.36, 5.29, 23.815], [10.406, 2.802, 13.923], [7.318, 0.246, 19.712], [8.585, 3.011, 18.546], [7.119, 1.336, 23.455], [7.117, 0.08, 21.874], [8.901, 6.686, 19.772], [1.865, 0.04, 23.827], [1.95, 10.258, 16.436], [7.114, 8.054, 22.056], [5.152, 1.591, 16.764], [1.842, 9.37, 20.279], [8.89, 9.336, 20.13], [3.902, 5.801, 19.764], [3.447, 0.166, 19.759], [0.141, 5.557, 19.609], [2.062, 2.962, 18.628], [3.605, 5.33, 21.864], [9.284, 0.082, 16.318], [8.87, 3.918, 22.349], [8.863, 5.293, 23.816], [0.372, 0.181, 15.178], [3.886, 2.005, 19.119], [8.872, 0.041, 23.826], [5.367, 0.041, 23.829], [5.364, 9.171, 22.356], [5.26, 3.152, 18.104], [3.613, 0.079, 21.872], [0.059, 4.006, 18.131], [0.119, 2.803, 22.066], [3.61, 6.582, 23.45], [1.867, 3.921, 22.352], [0.16, 10.465, 19.794], [0.118, 0.081, 21.868], [0.113, 8.055, 22.059], [5.37, 2.483, 23.875], [1.859, 7.734, 23.879], [1.584, 1.336, 19.681], [1.993, 6.475, 19.323], [5.41, 9.976, 19.916], [3.618, 1.334, 23.455], [7.087, 5.935, 15.038], [4.207, 6.813, 17.906], [7.044, 4.501, 18.067], [1.869, 2.483, 23.883], [5.364, 7.731, 23.877], [8.839, 4.185, 20.184], [4.304, 6.578, 15.407], [7.112, 6.584, 23.445], [7.95, 3.688, 13.558], [7.109, 5.329, 21.86], [5.855, 6.018, 16.578], [8.865, 9.171, 22.352], [0.119, 1.332, 23.456], [6.81, 2.042, 18.957], [5.094, 4.239, 16.324], [7.082, 5.763, 19.781], [7.121, 2.804, 22.062], [8.86, 7.733, 23.876], [7.689, 10.052, 17.88], [1.633, 4.094, 20.261], [1.862, 9.171, 22.353], [3.612, 8.054, 22.065], [9.145, 2.217, 16.705], [5.4, 4.263, 20.13], [1.863, 5.291, 23.826], [8.868, 2.484, 23.882], [7.06, 7.156, 17.895], [0.113, 6.585, 23.449], [1.946, 1.583, 13.629], [3.704, 4.836, 14.649], [3.587, 7.011, 12.149], [8.85, 8.688, 16.108], [5.511, 6.871, 20.201], [1.155, 1.531, 9.417], [1.981, 8.316, 16.183], [0.053, 6.806, 17.836], [0.06, 10.012, 17.78], [3.509, 4.34, 18.331], [1.596, 2.139, 16.773], [3.245, 9.968, 17.949], [2.221, 6.676, 17.172], [9.173, 1.405, 19.62], [5.832, 2.614, 12.351], [8.893, 8.017, 18.014], [1.9, 4.944, 16.037], [0.212, 3.615, 15.969], [9.476, 4.99, 15.272], [5.402, 9.39, 17.099]]}, "structure_after_r2SCAN": {"cell_angstrom": [10.5, 10.5, 29.0], "elements": "O Si O O O Si Si Si Si O O Si O O O O Si O O O O O O Si O Si O O O O O Si O O O O Si O O Si O O Si O Si Si O O O Si Si Si Si O Si Si O Si O O O Si Si O O O O O O O O O O Hf O O O Hf Hf Hf O O O Hf O O O O Hf Hf Hf Hf O Hf Hf O O O O O Hf Hf O O O Hf Hf Hf O O O O O O O Hf O O O O O O O Hf O O Hf Hf Hf O O Hf O O O O Hf O O O O O O Hf Sr Zr O O O Sr O O O O O O Zr O Sr Zr O Zr O Sr", "tags": "10011101111111000001100011010111011110101011100001010001110100000111000122221112212121111111212211222121222122221112111221121212211122112211221211111111111111111111", "positions_angstrom": [[4.666, 9.562, 11.856], [4.524, 10.298, 5.781], [1.972, 4.996, 6.327], [3.249, 10.492, 9.751], [3.963, 2.998, 14.364], [4.73, 1.689, 15.065], [3.104, 3.962, 6.897], [8.241, 5.432, 14.108], [5.903, 8.917, 11.046], [0.875, 8.63, 10.095], [8.631, 6.226, 12.727], [0.788, 8.958, 11.698], [3.723, 1.515, 11.863], [7.173, 2.628, 10.174], [4.598, 0.019, 7.419], [3.506, 0.895, 5.117], [0.924, 6.164, 6.792], [7.426, 4.479, 6.174], [9.435, 8.549, 8.491], [2.161, 5.151, 13.154], [7.264, 9.789, 11.363], [1.912, 10.171, 6.722], [0.801, 6.593, 8.361], [9.848, 1.529, 6.125], [1.031, 7.557, 12.445], [8.823, 5.554, 11.276], [3.828, 8.836, 5.556], [3.452, 0.598, 15.039], [4.62, 3.964, 6.23], [5.976, 1.261, 14.185], [4.422, 5.087, 10.598], [10.428, 7.54, 9.331], [3.237, 8.404, 8.075], [9.598, 4.095, 11.49], [1.928, 5.775, 10.567], [5.159, 5.225, 13.016], [3.48, 10.546, 11.429], [7.57, 10.186, 7.374], [8.804, 1.561, 12.157], [2.565, 8.672, 6.601], [9.864, 9.697, 11.959], [9.697, 3.078, 6.532], [9.191, 3.094, 12.744], [5.988, 7.338, 11.376], [4.867, 6.182, 11.764], [2.15, 1.126, 6.0], [9.974, 0.565, 7.438], [9.91, 5.659, 6.408], [6.497, 2.114, 6.761], [2.959, 4.616, 9.976], [7.138, 0.727, 6.19], [8.661, 0.129, 11.35], [8.919, 4.444, 6.88], [8.658, 4.427, 8.498], [4.135, 9.626, 8.704], [7.317, 4.005, 9.444], [5.468, 9.107, 9.465], [2.097, 6.348, 12.094], [6.092, 4.233, 8.376], [1.949, 10.107, 11.942], [2.488, 2.455, 6.896], [8.942, 10.105, 8.256], [6.124, 3.7, 6.833], [1.508, 7.546, 6.118], [8.492, 1.073, 5.346], [7.406, 5.211, 10.563], [9.043, 0.326, 9.737], [9.6, 6.641, 10.356], [3.309, 4.565, 8.362], [6.03, 0.002, 5.245], [0.724, 1.404, 5.268], [2.275, 3.216, 10.294], [3.629, 3.24, 21.857], [5.379, 4.356, 22.138], [0.132, 5.766, 21.656], [5.372, 5.727, 23.607], [10.38, 3.015, 13.821], [7.339, 0.638, 19.509], [8.596, 3.402, 18.363], [7.132, 1.773, 23.248], [7.13, 0.517, 21.666], [8.918, 7.106, 19.554], [1.878, 0.477, 23.62], [1.932, 10.586, 16.252], [7.126, 8.49, 21.848], [5.121, 1.881, 16.634], [1.837, 9.787, 20.076], [8.907, 9.753, 19.942], [3.918, 6.199, 19.566], [3.434, 0.574, 19.564], [0.153, 5.967, 19.397], [2.074, 3.371, 18.442], [3.617, 5.767, 21.656], [9.27, 0.44, 16.105], [8.882, 4.355, 22.141], [8.876, 5.73, 23.608], [0.376, 0.525, 14.986], [3.88, 2.415, 18.958], [8.884, 0.478, 23.618], [5.379, 0.478, 23.621], [5.376, 9.608, 22.148], [5.267, 3.485, 17.927], [3.626, 0.516, 21.664], [0.071, 4.371, 17.939], [0.131, 3.24, 21.859], [3.622, 7.018, 23.242], [1.88, 4.358, 22.144], [0.164, 10.872, 19.592], [0.131, 0.518, 21.66], [0.125, 8.492, 21.852], [5.383, 2.92, 23.667], [1.872, 8.171, 23.671], [1.582, 1.749, 19.477], [2.015, 6.888, 19.103], [5.415, 10.38, 19.688], [3.63, 1.771, 23.248], [7.069, 6.185, 14.864], [4.241, 7.212, 17.706], [7.034, 4.892, 17.859], [1.882, 2.92, 23.675], [5.377, 8.168, 23.67], [8.847, 4.613, 19.97], [4.276, 6.817, 15.24], [7.124, 7.021, 23.237], [7.924, 3.863, 13.476], [7.122, 5.766, 21.652], [5.872, 6.32, 16.414], [8.877, 9.608, 22.144], [0.131, 1.769, 23.248], [6.831, 2.428, 18.756], [5.119, 4.521, 16.137], [7.104, 6.167, 19.578], [7.133, 3.241, 21.854], [8.872, 8.17, 23.668], [7.71, 10.406, 17.691], [1.656, 4.528, 20.049], [1.875, 9.608, 22.145], [3.625, 8.491, 21.857], [9.158, 2.565, 16.545], [5.422, 4.67, 19.925], [1.876, 5.728, 23.618], [8.88, 2.921, 23.674], [7.081, 7.524, 17.658], [0.125, 7.022, 23.241], [1.983, 1.947, 13.427], [3.703, 5.042, 14.586], [3.546, 7.097, 12.063], [8.864, 9.043, 15.891], [5.533, 7.275, 19.982], [1.166, 1.492, 9.463], [1.99, 8.653, 15.979], [0.076, 7.162, 17.612], [0.049, 10.378, 17.581], [3.534, 4.74, 18.121], [1.632, 2.488, 16.586], [3.215, 10.34, 17.776], [2.244, 7.017, 16.959], [9.176, 1.816, 19.434], [5.782, 2.807, 12.299], [8.924, 8.396, 17.79], [1.906, 5.247, 15.883], [0.226, 3.894, 15.817], [9.476, 5.264, 15.117], [5.386, 9.604, 17.099]]}, "run_times": ["melt and quench of 2 cells with the learned potential PET-MAD, 64 runs (164 atoms): 3,184 to 4,962 s each on 4 vCPUs (AMD EPYC, Intel Xeon).", "r²SCAN relaxation, 128 runs (164 atoms): 120 to 1,260 s each on 16 vCPUs (AMD EPYC, Intel Xeon).", "HSE06 single point, 4 runs (164 atoms): 461 to 1,024 s each on 16 vCPUs (AMD EPYC, Intel Xeon)."]}